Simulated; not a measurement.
{"formula": "Sn2Ta2O7", "space_group": "Fd-3m", "property": "Seebeck coefficient against doping and temperature", "of": {"carriers": "holes"}, "method": {"name": "Boltzmann equation at a constant relaxation time, on r²SCAN's bands with spin–orbit coupling", "program": "The DFT code and BoltzTraP2 26.3.1", "known_error": "In our only tests with gaps over 1 eV in r²SCAN, on three oxides and TiCoSb, whose gaps reach 2.2 eV, it fell short of all 14 measured coefficients, typically by a third."}, "notes": ["BoltzTraP2 interpolated the bands from 34 k-points that symmetry leaves distinct, and misses further points near the edges by about 1 meV.", "Each mass is that of one parabolic band with as many holes and the same conductivity or Seebeck coefficient.", "While one sign of carrier conducts, the coefficient depends on how the relaxation time changes with energy, and not on its length. The second set of values has scattering in proportion to the density of states, which in doped crystals missed measurements by more, nearly always falling short, and sometimes had the wrong sign.", "Doping only moves the Fermi level in the static crystal's bands, which is crude at 10²¹ per cm³. Phonon drag and polarons are left out, and whether the crystal can be so doped or so heated isn't calculated.", "The remaining notes are on the crystal's structure and ground state.", "The gap in r²SCAN is typically 20 to 30% too narrow, by our tests."], "caution": "Some of these results are doubtful; see the notes after them.", "structure": {"origin_choice": 2, "cell": {"a": 10.629}, "sites": [["Sn", "16c", 0, 0, 0], ["Ta", "16d", 0.5, 0.5, 0.5], ["O", "8a", 0.125, 0.125, 0.125], ["O", "48f", 0.4377, 0.125, 0.125]], "relaxed_in": "r²SCAN", "starting_structure": "a calculated one from the Materials Project"}, "values": {"net_doping_per_cm3": [1e+18, 1e+19, 1e+20, 1e+21], "seebeck_coefficient_microvolt_per_K": {"300 K": [783, 584, 386, 192], "600 K": [819, 621, 422, 221], "900 K": [745, 631, 433, 230]}, "seebeck_coefficient_with_scattering_by_density_of_states_microvolt_per_K": {"300 K": [734, 536, 339, 161], "600 K": [870, 672, 475, 286], "900 K": [849, 760, 563, 370]}, "conductivity_over_relaxation_time_1e18_per_ohm_m_s": {"300 K": [0.0042, 0.042, 0.41, 3.6], "600 K": [0.0022, 0.022, 0.22, 2.0], "900 K": [0.0017, 0.016, 0.16, 1.5]}, "undoped_seebeck_coefficient_microvolt_per_K": {"900 K": -655}, "undoped_seebeck_coefficient_with_scattering_by_density_of_states_microvolt_per_K": {"900 K": -656}, "undoped_conductivity_over_relaxation_time_1e18_per_ohm_m_s": {"900 K": 0.00088}, "undoped_carriers_of_each_sign_per_cm3": {"900 K": 9.5e+16}, "fermi_level_below_the_valence_band_top_eV": {"300 K": [-0.19, -0.13, -0.07, 0.0], "600 K": [-0.42, -0.31, -0.19, -0.06], "900 K": [-0.67, -0.49, -0.31, -0.12]}, "conductivity_mass_in_electron_masses": {"300 K": [6.7, 6.8, 6.9, 7.9], "600 K": [13, 13, 13, 14], "900 K": [18, 18, 18, 19]}, "seebeck_mass_in_electron_masses": {"300 K": [9.4, 9.4, 9.4, 8.9], "600 K": [6.2, 6.2, 6.2, 5.7], "900 K": [4.5, 4.5, 4.5, 4.2]}, "highest_power_factor_over_relaxation_time_1e10_W_per_m_K2_s": {"300 K": 13, "600 K": 10, "900 K": 7.9}, "doping_at_that_power_factor_per_cm3": {"300 K": 1e+21, "600 K": 1e+21, "900 K": 1e+21}, "seebeck_coefficient_at_that_power_factor_microvolt_per_K": {"300 K": 192, "600 K": 221, "900 K": 230}, "gap_of_these_bands_eV": 1.6}, "ground_state": {"method": "r²SCAN", "program": "dft", "energy_above_hull_meV_per_atom": 137, "magnetic_order": "none"}, "notes_on_the_results": {"notes": ["The undoped crystal's own electrons and holes change the coefficient by 10 μV/K or more up to 10¹⁸ per cm³ at 900 K, and the second set's often at heavier doping and lower temperature too. Those values hang on the gap, and on giving electrons and holes the same relaxation time. r²SCAN usually makes a gap too narrow. HSE06 gives these bands a gap of 2.27 eV.", "The holes are so heavy that they may hop rather than move in bands, which the calculation assumes.", "The bands have a gap of 1.60 eV, against a gap of 1.65 eV without spin–orbit coupling.", "Within 0.3 eV of their top, the valence bands have maxima at L (4 valleys, shared by 2 bands), at X (3 valleys, shared by 2 bands, 0.03 eV lower) and at Γ (one valley, 0.23 eV lower). Valleys with a barrier of under 15 meV between them count as one.", "The undoped values hang on the gap, and the coefficient above all on the assumption that electrons and holes have the same relaxation time. At 900 K they hold only for a perfect crystal, since a real one's defects can outnumber so few carriers. At 900 K the coefficient can be tens of μV/K off, since the sums count no state over 18 kT from the Fermi level. At 300 and 600 K the gap is too wide for the sums to give them.", "The highest power factor is sought among the dopings of 10¹⁷ to 10²¹ per cm³ that give the coefficient the carriers' own sign, and leave the Fermi level within 0.5 eV of the gap. At 300, 600 and 900 K it is still rising at one of those limits."]}, "run_times": {"this_property": ["r²SCAN+SOC single point with band energies, 2 runs (22 atoms, 3×3×3 k-mesh): 11 s (bands at 10 k-points) and 19 s (bands at 56 k-points) on 16 vCPUs.", "BoltzTraP2, band interpolation and Boltzmann transport (22 atoms, 12 bands, 34 irreducible k-points): 6 s on 4 vCPUs (AMD EPYC).", "BoltzTraP2, band interpolation and search for valleys (22 atoms, 12 bands, 34 irreducible k-points): 3 s on 4 vCPUs (AMD EPYC).", "Together these used 8.6 vCPU-minutes."]}}